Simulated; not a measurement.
{"material": "amorphous SiO₂/largely crystalline HfO₂ with an oxide layer of In, at 3.6×10¹⁴ cations/cm²", "family": "thinner and thicker dipole layers between amorphous silica and largely crystalline hafnia", "design": {"dopant": "In", "codopant": null, "share": 50, "cations": 4}, "added_cations_1e14_per_cm2": {"In": 3.63}, "method": "Learned potentials made this structure. NEP89 quenched the two films, and PET-MAD relaxed them, and then, with every mass set to 25 u, melted the middle of the stack at 5000 K, held it at 3200 K for 4.5 ps, cooled it to 1400 K in 9 ps and then to 100 K, and relaxed it. r²SCAN at 500 eV (PAW, Γ point, dipole correction) then relaxed it for up to 12 steps, towards 0.12 eV/Å. Atoms tagged 0 stayed where the potentials put them, and those tagged 2 moved as one body. The undoped stacks' and crystalline oxides' values were calculated beforehand in the DFT code, with the same PAW files. A threshold shift is the vacuum step of a blank, which is the same stack with a layer of HfO₂, less this stack's. The blank's layer has as many cations as this one. What HSE06 adds to the blank is taken from a blank with eight. No cell was tested for whether bonds still join the silica to the hafnia.", "check_against_measurements": "At this dose the method failed its check. With La, Al and Y, mean shifts from the blank were 0.165 V off, where predicting no shift gives 0.166, though the three came out in the measured order. From the stack with no layer, which wasn't the check's zero, they were 0.05 V off. The measured values were interpolated or scaled from other doses, and the other elements and quantities are unchecked at this one. No measured shift was compared for In.", "limits": "There is no silicon channel, gate metal or fixed charge, and the layer was put at the interface by hand. The potentials have no explicit long-range electrostatics. PET-MAD's energies favour large dipoles more than r²SCAN's do, so it probably exaggerates differences between layers. The slab's free faces can set its gap. The melt's height is fixed by an assumed volume for each oxide, which the added thickness mostly repeats.", "note": "This is one small glass. Its step scatters from glass to glass by 0.6 to 1.2 V, depending on the layer, so only the mean of many is a prediction. A state's shares are as the DFT code divides it among the atoms, and another division would give other shares.", "zero_of_the_shifts": "The blank only adds HfO₂ to HfO₂, which should shift nothing, yet its vacuum step lies 0.21 ± 0.05 V from that of the stack with no layer, for an unknown cause. So the zero of these shifts is unsure by about that much, and those from the blank were mostly more negative than the measured ones. This layer's mean shift is negative from the blank and positive from the stack with no layer, so the calculation doesn't show which way it moves a threshold.", "threshold_shift_of_all_cells_V": {"mean": -0.152, "standard_error": 0.062, "cells": 127, "mean_from_the_stack_with_no_layer": 0.06}, "r2SCAN": {"vacuum_step_hafnia_less_silica_eV": -1.562, "slab_gap_eV": 3.128, "highest_filled_state_shares": {"Si": 0.0, "O": 0.95, "Hf": 0.05, "In": 0.0}, "lowest_empty_state_shares": {"Si": 0.05, "O": 0.55, "Hf": 0.06, "In": 0.34}, "threshold_shift_V": -0.094, "largest_force_left_eV_per_angstrom": 0.793, "dopants": {"In": {"effective_coordination_number": 4.46, "oxygen_bond_angstrom": 2.115, "share_of_its_oxygens_on_Si": 0.75, "share_of_its_oxygens_on_Hf": 0.5}}, "Si_O_Si_bridges": 42, "oxygens_on_one_Si": 13, "O_O_bonds": 0}, "structure_from_the_learned_potentials": {"cell_angstrom": [10.5, 10.5, 28.0], "elements": "Si O O Si O O Si O O O O O O O O O O O Si Si O Si O O O O Si Si O O Si O O Si Si O Si O Si Si O O O O Si Si O O O O O O O Si Si O O O Si Si Si O O Si O O O Si O O O Si O O O O Hf O O O O Hf O O O O Hf O O O O O O Hf O Hf O O Hf O O O O Hf Hf Hf Hf Hf O Hf Hf Hf Hf O Hf Hf Hf O Hf O O O O Hf O Hf O O O O O O O O O O Hf O O Hf O Hf O O O O In In O In O O O In", "tags": "0010011010001101100100001001101110110010011110000110110111001001011101011112112111121122221212222122122211212111212211221112211122121222112221121111111111", "positions_angstrom": [[9.808, 4.388, 6.126], [6.827, 3.411, 7.92], [10.044, 6.576, 12.081], [0.954, 9.727, 6.573], [6.502, 7.398, 5.577], [4.995, 6.633, 9.904], [3.048, 4.535, 9.305], [2.878, 5.903, 8.482], [8.546, 7.054, 9.889], [0.759, 0.532, 5.588], [5.803, 4.938, 6.129], [9.678, 7.114, 7.581], [6.08, 4.272, 10.558], [3.461, 2.212, 11.739], [9.866, 4.404, 7.74], [3.27, 8.43, 9.476], [8.212, 2.681, 15.145], [4.779, 7.23, 7.414], [6.358, 0.833, 6.561], [0.094, 3.057, 11.625], [8.28, 4.0, 5.732], [10.03, 7.358, 6.018], [0.396, 3.266, 5.633], [7.738, 0.859, 7.46], [10.262, 4.318, 14.878], [0.888, 8.255, 5.892], [6.811, 3.658, 6.323], [8.953, 9.85, 10.877], [2.612, 10.202, 11.42], [4.859, 0.7, 7.277], [0.136, 4.506, 9.165], [2.421, 7.65, 11.904], [4.881, 5.298, 12.804], [3.263, 0.778, 7.712], [5.821, 3.324, 9.192], [3.543, 4.912, 10.816], [3.914, 7.117, 8.757], [10.159, 9.804, 7.595], [1.271, 4.754, 15.227], [6.037, 6.415, 6.772], [4.265, 3.652, 8.738], [4.605, 5.264, 16.795], [6.009, 1.838, 9.797], [1.62, 3.811, 9.15], [5.233, 5.59, 11.176], [0.844, 1.93, 6.438], [7.196, 6.24, 7.931], [6.655, 10.052, 5.58], [10.175, 5.834, 5.451], [0.932, 1.709, 11.141], [0.405, 6.051, 9.685], [2.39, 1.992, 7.001], [10.18, 8.745, 10.641], [2.474, 1.218, 10.858], [7.415, 8.677, 5.974], [7.416, 9.212, 10.779], [9.831, 3.672, 10.305], [3.021, 1.062, 9.314], [9.21, 0.554, 8.107], [8.287, 7.394, 8.349], [8.971, 3.698, 14.145], [6.299, 2.237, 5.716], [8.869, 8.301, 5.33], [3.261, 8.752, 11.104], [10.222, 1.77, 7.638], [9.567, 10.478, 15.572], [1.118, 4.074, 12.259], [6.375, 8.393, 11.741], [7.6, 8.695, 7.617], [9.046, 0.441, 9.702], [2.43, 9.941, 7.241], [10.04, 7.102, 10.548], [6.949, 10.395, 15.618], [2.852, 2.453, 17.966], [7.55, 5.487, 16.733], [6.293, 8.942, 22.659], [2.462, 9.054, 16.726], [9.978, 0.279, 18.876], [2.794, 8.945, 22.661], [9.526, 8.127, 14.164], [1.245, 0.177, 16.938], [9.803, 9.607, 17.281], [9.761, 5.762, 18.87], [4.539, 6.539, 20.656], [5.988, 7.655, 18.442], [9.103, 10.482, 12.349], [4.538, 2.541, 22.232], [9.791, 6.503, 22.617], [1.041, 9.264, 20.847], [2.791, 3.69, 22.67], [2.138, 8.669, 14.924], [6.289, 1.248, 22.603], [0.628, 8.12, 17.488], [2.792, 10.379, 21.127], [1.033, 1.294, 20.648], [6.293, 10.38, 21.13], [4.537, 1.289, 20.647], [6.193, 10.395, 18.822], [9.792, 10.383, 21.133], [9.793, 8.947, 22.665], [5.949, 7.48, 15.632], [4.542, 9.262, 20.841], [8.041, 1.292, 20.651], [4.543, 7.795, 22.237], [6.217, 8.988, 16.958], [4.574, 0.86, 18.457], [1.039, 2.541, 22.237], [4.522, 6.294, 18.593], [6.286, 3.69, 22.66], [1.173, 6.343, 18.394], [7.836, 6.458, 18.453], [6.192, 5.532, 15.395], [8.044, 7.796, 22.238], [8.215, 8.377, 17.5], [6.289, 5.13, 21.136], [2.79, 5.131, 21.143], [1.317, 1.263, 18.565], [2.756, 10.492, 19.035], [1.042, 7.798, 22.242], [9.789, 1.251, 22.608], [1.855, 5.86, 14.202], [3.03, 7.507, 17.916], [6.291, 5.246, 19.072], [9.791, 5.133, 21.144], [8.044, 6.542, 20.655], [3.814, 3.489, 16.477], [7.037, 8.581, 13.237], [5.234, 2.039, 16.96], [8.042, 4.016, 20.85], [8.045, 9.264, 20.845], [2.781, 5.246, 19.079], [2.792, 6.502, 22.614], [7.842, 4.948, 13.971], [2.787, 1.248, 22.598], [1.04, 4.017, 20.855], [6.294, 6.5, 22.608], [6.46, 1.86, 15.229], [6.317, 1.29, 13.372], [4.537, 4.013, 20.845], [8.039, 2.544, 22.237], [9.789, 3.692, 22.67], [8.465, 9.859, 14.109], [1.364, 5.165, 16.781], [1.037, 6.544, 20.66], [6.556, 6.734, 11.702], [2.425, 3.561, 15.022], [2.97, 4.497, 12.813], [8.279, 6.764, 13.108], [4.339, 9.918, 16.948], [5.506, 1.945, 11.705], [4.856, 8.892, 11.586], [5.324, 3.587, 15.012], [9.376, 2.936, 12.761], [1.082, 7.68, 13.477]]}, "structure_after_r2SCAN": {"cell_angstrom": [10.5, 10.5, 28.0], "elements": "Si O O Si O O Si O O O O O O O O O O O Si Si O Si O O O O Si Si O O Si O O Si Si O Si O Si Si O O O O Si Si O O O O O O O Si Si O O O Si Si Si O O Si O O O Si O O O Si O O O O Hf O O O O Hf O O O O Hf O O O O O O Hf O Hf O O Hf O O O O Hf Hf Hf Hf Hf O Hf Hf Hf Hf O Hf Hf Hf O Hf O O O O Hf O Hf O O O O O O O O O O Hf O O Hf O Hf O O O O In In O In O O O In", "tags": "0010011010001101100100001001101110110010011110000110110111001001011101011112112111121122221212222122122211212111212211221112211122121222112221121111111111", "positions_angstrom": [[9.808, 4.388, 6.126], [6.827, 3.411, 7.92], [9.876, 6.666, 12.221], [0.954, 9.727, 6.573], [6.502, 7.398, 5.577], [4.916, 6.677, 9.974], [3.057, 4.531, 9.314], [2.878, 5.903, 8.482], [8.454, 7.019, 9.901], [0.759, 0.532, 5.588], [5.803, 4.938, 6.129], [9.678, 7.114, 7.581], [6.132, 4.387, 10.451], [3.529, 1.934, 11.718], [9.866, 4.404, 7.74], [3.31, 8.488, 9.386], [7.943, 2.327, 14.737], [4.779, 7.23, 7.414], [6.358, 0.833, 6.561], [0.07, 2.877, 11.492], [8.28, 4.0, 5.732], [10.03, 7.358, 6.018], [0.396, 3.266, 5.633], [7.738, 0.859, 7.46], [10.084, 3.962, 14.672], [0.888, 8.255, 5.892], [6.811, 3.658, 6.323], [9.004, 9.809, 10.836], [2.563, 10.062, 11.394], [4.859, 0.7, 7.277], [0.12, 4.471, 9.167], [2.602, 7.488, 11.757], [4.931, 5.098, 12.817], [3.263, 0.778, 7.712], [5.832, 3.338, 9.222], [3.558, 4.835, 10.85], [3.914, 7.117, 8.757], [10.159, 9.804, 7.595], [1.148, 4.192, 14.843], [6.037, 6.415, 6.772], [4.265, 3.652, 8.738], [4.415, 4.805, 16.259], [6.006, 1.832, 9.783], [1.623, 3.82, 9.144], [5.236, 5.559, 11.18], [0.844, 1.93, 6.438], [7.196, 6.24, 7.931], [6.655, 10.052, 5.58], [10.175, 5.834, 5.451], [0.909, 1.538, 10.986], [0.31, 5.979, 9.816], [2.39, 1.992, 7.001], [10.169, 8.661, 10.553], [2.445, 1.066, 10.814], [7.415, 8.677, 5.974], [7.426, 9.244, 10.712], [9.811, 3.558, 10.22], [3.069, 0.988, 9.316], [9.21, 0.554, 8.107], [8.287, 7.394, 8.349], [8.784, 3.416, 13.873], [6.299, 2.237, 5.716], [8.869, 8.301, 5.33], [3.316, 8.685, 11.016], [10.222, 1.77, 7.638], [9.424, 10.48, 15.647], [1.174, 3.804, 12.154], [6.437, 8.377, 11.702], [7.6, 8.695, 7.617], [9.071, 0.434, 9.696], [2.43, 9.941, 7.241], [9.908, 7.041, 10.626], [6.842, 10.071, 15.54], [2.527, 1.666, 17.476], [7.326, 4.823, 16.205], [6.268, 8.058, 22.182], [2.517, 8.273, 16.452], [9.969, -0.803, 18.43], [2.77, 8.061, 22.184], [9.442, 8.192, 14.468], [1.223, -0.742, 16.464], [9.811, 8.762, 16.621], [9.725, 4.947, 18.359], [4.515, 5.656, 20.179], [5.935, 6.904, 17.906], [9.248, 10.397, 12.294], [4.513, 1.658, 21.756], [9.767, 5.62, 22.141], [1.017, 8.38, 20.37], [2.767, 2.806, 22.193], [2.423, 8.113, 14.566], [6.264, 0.365, 22.126], [0.632, 7.188, 16.878], [2.767, 9.495, 20.65], [1.009, 0.41, 20.171], [6.269, 9.496, 20.654], [4.513, 0.405, 20.17], [6.13, 9.655, 18.386], [9.768, 9.5, 20.656], [9.768, 8.063, 22.188], [6.188, 6.952, 15.015], [4.518, 8.378, 20.365], [8.017, 0.409, 20.174], [4.519, 6.912, 21.76], [6.289, 8.395, 16.606], [4.499, 0.157, 18.026], [1.014, 1.658, 21.761], [4.516, 5.548, 18.151], [6.262, 2.806, 22.183], [1.143, 5.572, 17.997], [7.786, 5.649, 17.915], [5.893, 4.984, 14.818], [8.02, 6.912, 21.761], [8.19, 7.628, 17.113], [6.265, 4.246, 20.66], [2.766, 4.247, 20.666], [1.14, 0.368, 18.089], [2.708, 9.7, 18.554], [1.018, 6.914, 21.766], [9.765, 0.367, 22.131], [1.831, 5.413, 14.058], [2.946, 6.777, 17.784], [6.245, 4.448, 18.593], [9.767, 4.25, 20.667], [8.02, 5.658, 20.178], [3.423, 3.012, 16.26], [7.163, 8.628, 13.137], [5.021, 1.642, 16.781], [8.018, 3.132, 20.373], [8.021, 8.381, 20.368], [2.83, 4.326, 18.539], [2.767, 5.619, 22.137], [7.759, 4.682, 13.579], [2.763, 0.364, 22.121], [1.016, 3.133, 20.378], [6.27, 5.616, 22.131], [6.197, 1.485, 15.041], [6.319, 0.675, 13.235], [4.512, 3.129, 20.368], [8.015, 1.66, 21.76], [9.764, 2.809, 22.193], [8.428, 10.03, 14.056], [1.448, 4.326, 16.421], [1.013, 5.661, 20.183], [6.434, 6.74, 11.788], [2.239, 2.957, 14.58], [3.133, 3.881, 12.714], [8.134, 6.778, 13.575], [4.347, 9.208, 16.551], [5.449, 1.02, 11.494], [4.943, 9.087, 11.472], [4.924, 2.981, 14.601], [9.345, 2.651, 12.56], [1.204, 7.217, 13.262]]}, "run_times": ["melt and quench of 2 cells with the learned potential PET-MAD, 64 runs (154 atoms): 1,990 to 5,156 s each on 4 vCPUs (AMD EPYC, Intel Xeon).", "r²SCAN relaxation, 127 runs (154 atoms): 94 to 569 s each on 16 vCPUs (AMD EPYC, Intel Xeon).", "HSE06 single point, 4 runs (154 atoms): 332 to 412 s each on 16 vCPUs (AMD EPYC)."]}